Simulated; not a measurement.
{"formula": "CeNi2Si2", "space_group": "I4/mmm", "property": "electric field gradients and quadrupole couplings", "method": {"name": "r²SCAN", "program": "our DFT code", "known_error": "In our tests on 74 crystals, none a known magnet or with a U, 83 quadrupole couplings lay typically 10% from the measured ones, but small ones can be far off, and in four salts with nearly degenerate d orbitals Fe's Mössbauer splittings were mostly 1.6 to 3 times too large."}, "notes": ["The gradients are for atoms at rest. Vzz is the tensor's principal value of largest size. A coupling is the size of eQVzz/h, for the isotope's tabulated quadrupole moment Q (Stone, IAEA, INDC(NDS)-0833, 2021).", "Spin–orbit coupling is left out, which can move the gradients at and beside Ce. In our tests it moved some heavy elements' by next to nothing, and Bi's in Bi₂Se₃ by over half.", "The gradient at Ni is less sure than the known error says. In our repeats of gradients over 0.3 × 10²¹ V/m² that passed our other checks, our DFT code's and VASP's sizes differed by over a quarter at 17 of 48 sites of Ni and 12 of 44 of Ir, against 4% of all others.", "The gradients are those of the magnetic state, whose order, uneven filling of the orbitals or slight distortion can give a site a gradient or an asymmetry that the structure's symmetry forbids. Where it makes a site's atoms differ, the largest is given. An NQR line leaves out the hyperfine field of that order, which would split it.", "The remaining notes are on the crystal's structure and ground state.", "A real form can lie above another if it is made at high pressure or temperature. DFT can also misrank two forms, as r²SCAN puts rutile above anatase, and hcp Co above bcc.", "r²SCAN leaves the 4f electron of trivalent Ce at the Fermi level, which can make an insulator a metal. A partly filled 4f shell has several states in r²SCAN, and a calculation can end in one that is up to 0.1 eV per atom above the lowest.", "r²SCAN can give a metal moments that are too large, or that the real one lacks, and can choose the wrong order."], "caution": "Some of these results are doubtful; see the notes after them.", "values": {"sites": {"Ce": {"Vzz_1e21_V_per_m2": null}, "Ni": {"Vzz_1e21_V_per_m2": 0.51, "asymmetry": 0.0, "Vzz_axis": "along c", "isotope": "61Ni", "quadrupole_coupling_size_MHz": 2.02, "highest_NQR_line_MHz": 1.01}, "Si": {"Vzz_1e21_V_per_m2": 2.51, "asymmetry": 0.0}}}, "structure": {"cell": {"a": 4.031, "c": 9.452}, "sites": [["Ce", "2a", 0, 0, 0], ["Ni", "4d", 0, 0.5, 0.25], ["Si", "4e", 0, 0, 0.3704]], "relaxed_in": "r²SCAN", "starting_structure": "a measured one from the Crystallography Open Database"}, "ground_state": {"method": "r²SCAN", "program": "our DFT code", "energy_above_hull_meV_per_atom": 15, "magnetic_order": "ferromagnetic"}, "notes_on_the_results": {"notes": ["In 10²¹ V/m², Vzz comes out as +0.27 (asymmetry 0.00) at Ce. That isn't given as a value, since the f shell may be partly filled, and this calculation can't be relied on for which of its orbitals are filled.", "By Löwdin's projections, Ni's d orbitals hold 8.87 electrons, and dxy + dx²−y² − (dxz + dyz)/2 − dz² is +0.04, with z along the axis of Vzz. These counts move charge from anions to cations, so they compare only between sites with like neighbours, and to about 0.03 electron. A positive imbalance makes Vzz more positive, but uneven p orbitals, which aren't counted, often outweigh it.", "At Si, a coarser mesh of k-points may change the gradient by up to a quarter, or by 0.04 × 10²¹ V/m² where it is small.", "The remaining notes are on the crystal's structure and ground state.", "The crystal lies 15 meV per atom above another structure of this formula, one built by analogy with a form of CePt₂Si₂, in space group P4/nmm."]}, "run_times": {"this_property": ["Our DFT code, r²SCAN single point with electric field gradients, 2 runs (5 atoms, spin-polarised): 43 s (3,087 k-points) and 59 s (4,800 k-points) on 16 vCPUs (AMD EPYC).", "Our DFT code, r²SCAN single point (5 atoms, 1,152 k-points, spin-polarised): 98 s on 4 vCPUs (AMD EPYC).", "Together these used 34 vCPU-minutes."]}}